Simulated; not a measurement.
{"formula": "Rb2VS3", "space_group": "Cmcm", "property": "electric field gradients and quadrupole couplings", "method": {"name": "r²SCAN+rVV10", "program": "dft", "known_error": "In our tests on 74 crystals, none a known magnet or with a U, 83 quadrupole couplings lay typically 10% from the measured ones, but small ones can be far off, and in four salts with nearly degenerate d orbitals Fe's Mössbauer splittings were mostly 1.6 to 3 times too large."}, "notes": ["The gradients are for atoms at rest. Vzz is the tensor's principal value of largest size. A coupling is the size of eQVzz/h, for the isotope's tabulated quadrupole moment Q (Stone, IAEA, INDC(NDS)-0833, 2021). A site's number counts its element's sites in the structure's order.", "The gradients are those of the magnetic state, whose order, uneven filling of the orbitals or slight distortion can give a site a gradient or an asymmetry that the structure's symmetry forbids. Where it makes a site's atoms differ, the largest is given. An NQR line leaves out the hyperfine field of that order, which would split it.", "The remaining notes are on the crystal's structure and ground state.", "Without a U, the gap in r²SCAN+rVV10 of a compound with moments on an open d shell can be several times too narrow.", "r²SCAN+rVV10 can choose the wrong magnetic order, or give one to a crystal that really has none."], "caution": "Some of these results are doubtful; see the notes after them.", "structure": {"cell": {"a": 11.677, "b": 8.681, "c": 6.443}, "sites": [["Rb", "8g", 0.157, 0.1673, 0.25], ["V", "4c", 0, 0.5878, 0.25], ["S", "4c", 0, 0.837, 0.25], ["S", "8e", 0.3691, 0, 0]], "relaxed_in": "r²SCAN+rVV10", "starting_structure": "a calculated one from the Alexandria database"}, "values": {"sites": {"Rb": {"Vzz_1e21_V_per_m2": -4.02, "asymmetry": 0.92, "isotope": "87Rb", "quadrupole_coupling_size_MHz": 13.0, "highest_NQR_line_MHz": 7.36}, "V": {"Vzz_1e21_V_per_m2": 8.37, "asymmetry": 0.0, "Vzz_axis": "along b (towards a neighbouring S)", "isotope": "51V", "quadrupole_coupling_size_MHz": 10.5, "highest_NQR_line_MHz": 2.25}, "S1": {"Vzz_1e21_V_per_m2": -0.24, "asymmetry": 0.21, "isotope": "33S", "quadrupole_coupling_size_MHz": 0.403, "highest_NQR_line_MHz": 0.203}, "S2": {"Vzz_1e21_V_per_m2": 2.81, "asymmetry": 0.74, "isotope": "33S", "quadrupole_coupling_size_MHz": 4.72, "highest_NQR_line_MHz": 2.57}}}, "ground_state": {"method": "r²SCAN+rVV10", "program": "dft", "energy_above_hull_meV_per_atom": 27, "magnetic_order": "ferromagnetic", "kind_of_order_is_decided_in_this_method": false}, "notes_on_the_results": {"notes": ["By Löwdin's projections, V's d orbitals hold 3.67 electrons, and dxy + dx²−y² − (dxz + dyz)/2 − dz² is +0.46, with z along the axis of Vzz. These counts move charge from anions to cations, so they compare only between sites with like neighbours, and to about 0.03 electron. A positive imbalance makes Vzz more positive, but uneven p orbitals, which aren't counted, often outweigh it.", "Where the asymmetry is near 1, Vzz's sign and axis say little.", "The remaining notes are on the crystal's structure and ground state.", "Another structure of this formula, one built by analogy with a form of Rb₂VSe₃, in space group P-1, lies 24 meV per atom below the crystal.", "The magnetic order is undecided, since the lowest states are too close to rank with confidence."]}, "run_times": {"this_property": ["r²SCAN+rVV10 single point with electric field gradients (12 atoms, 192 k-points, spin-polarised): 15 s on 16 vCPUs (AMD EPYC).", "r²SCAN+rVV10 single point (12 atoms, 192 k-points, spin-polarised): 23 s on 16 vCPUs (AMD EPYC).", "Together these used 10 vCPU-minutes."]}}